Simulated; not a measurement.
{"formula": "Ca2Ag3F8", "space_group": "C2/m", "property": "orbital make-up of the electronic states", "method": {"name": "r²SCAN, with Löwdin's projections of the states", "program": "our DFT code", "known_error": "In our tests on 61 crystals, our DFT code and VASP agreed within 0.05 eV on a centre and 1 point on a share nine times in ten, but another choice of orbitals often changes a share by 10 to 60% of itself, and typically moves a centre by 0.1 eV, or by 0.3 for an early metal's d and 0.7 for a metal's p."}, "notes": ["Our DFT code projects the states on free atoms' orbitals, made orthogonal by Löwdin's method, and our own script averages over energy, so counts and shares are approximate.", "A shell's centre is the mean energy of the middle 80% of its filled states, over all its element's atoms, and its marks are the means around their 10% and 90% points. Its count includes its share of the bonds, so a formally empty shell has one too.", "What a shell has below the lowest energy that is counted, as in the 2s bands of N, O and F, is left out, so its count can be short.", "Energies are from the Fermi level, and states are counted down to −12 eV. A shell may have gaps between its marks, so its centre is a mean and needn't be a level. Weight in a distant band can pull a mark far out, and the centre too.", "Densities of states are of both spins, and are converged to about 5%, except beside narrow peaks and in dips. Those at the Fermi level are averaged over about 0.1 eV, so beside a steep edge they take in its tail.", "The rest of the states lies in shells that aren't named, such as most elements' outer s, or in no orbital, as between the atoms. Most metals' empty p shells aren't projected on, so their neighbours' counts and shares take in part of that weight.", "The empty d shell of Ca is projected on for the shares, and not for the counts.", "The d shell of Ca is wide enough to take in part of the neighbours' states, so its weight at the Fermi level can be too high.", "The remaining notes are on the crystal's structure and ground state.", "Without a U, r²SCAN can turn an insulating oxide or halide with moments into a metal.", "r²SCAN can give a metal moments that are too large, or that the real one lacks, and can choose the wrong order."], "caution": "The crystal's structure or ground state is in some doubt; see the notes after the results.", "values": {"filled_shells": {"Ag 4d": {"electrons_per_atom": 9.7, "centre_eV": -1.98, "lower_mark_eV": -4.3, "upper_mark_eV": -0.7}, "F 2p": {"electrons_per_atom": 5.7, "centre_eV": -3.37, "lower_mark_eV": -4.7, "upper_mark_eV": -1.4}}, "states_at_the_fermi_level_per_eV_per_atom": 0.53, "mean_states_per_eV_per_atom_in_ranges_from_the_fermi_level": {"−1.5 to 0 eV": 0.9, "−0.3 to 0 eV": 0.25, "0 to 0.3 eV": 0.26, "0 to 1.5 eV": 0.051}, "shares_at_the_fermi_level_percent": {"Ag 4d": 64, "F 2p": 33, "Ca 3d": 1, "the rest": 3}, "states_at_the_fermi_level_per_eV_per_atom_of_its_element": {"Ag 4d": 1.46, "Ca 3d": 0.02, "F 2p": 0.28}}, "structure": {"cell": {"a": 11.697, "b": 8.147, "c": 3.794, "beta": 97.08}, "sites": [["Ag", "2a", 0, 0, 0], ["Ag", "4h", 0, 0.2682, 0.5], ["Ca", "4i", 0.2665, 0, 0.9969], ["F", "4i", 0.1444, 0, 0.4548], ["F", "4i", 0.3782, 0, 0.5459], ["F", "8j", 0.1335, 0.2474, 0.9496]], "relaxed_in": "r²SCAN", "starting_structure": "a calculated one from the Alexandria database"}, "ground_state": {"method": "r²SCAN", "program": "our DFT code", "energy_above_hull_meV_per_atom": 93, "magnetic_order": "ferromagnetic", "kind_of_order_is_decided_in_this_method": false}, "notes_on_the_results": {"notes": ["Within 1.5 eV of the Fermi level the density of states, per eV and atom and averaged over about 0.1 eV, is highest (1.90) at −1.25 eV. It stays above half of that from −1.88 to −0.98 eV, which reaches beyond those 1.5 eV. Within 1.5 eV of the Fermi level it is lowest (0.000) at +1.45 eV.", "The remaining notes are on the crystal's structure and ground state.", "The magnetic order is undecided, since the lowest states are too close to rank with confidence."]}, "run_times": {"this_property": ["Our DFT code, r²SCAN single point with density of states, 2 runs (13 atoms, 360 k-points, 1,700-point k-mesh for the density of states, spin-polarised): 96 s to 1.7 min each on 16 vCPUs (AMD EPYC).", "Of these, the runs added for the analysis of the shells (methods run: r²SCAN) used 27 vCPU-minutes.", "Of these, the runs added for the analysis of the Fermi level (methods run: r²SCAN) used 26 vCPU-minutes.", "A calculation may also rest on runs that weren't added for it."]}}